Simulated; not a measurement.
{"material": "amorphous SiO₂/largely crystalline HfO₂ with an oxide layer of 50% Eu and 50% Zr", "family": "dipole layers between amorphous silica and largely crystalline hafnia", "design": {"dopant": "Zr", "codopant": "Eu", "share": 50}, "added_cations_1e14_per_cm2": {"Eu": 3.63, "Zr": 3.63}, "method": "Learned potentials made this structure. NEP89 quenched the two films, and PET-MAD relaxed them, and then, with every mass set to 25 u, melted the middle of the stack at 5000 K, held it at 3200 K for 4.5 ps, cooled it to 1400 K in 9 ps and then to 100 K, and relaxed it. r²SCAN in VASP at 420 eV (PAW, Γ point, dipole correction) then relaxed it for up to 12 steps, towards 0.12 eV/Å. Atoms tagged 0 stayed where the potentials put them, and those tagged 2 moved as one body. A threshold shift is the vacuum step of a blank, which is the same stack with a layer of HfO₂, less this stack's. The learned potential is poor for open 4f shells, so it melted Y in place of Eu, and only the DFT relaxation tells the two apart. There Eu is trivalent, with its 4f electrons held in the core, so their levels are left out of the gap. Our DFT code has no PAW file of Eu, Gd or Yb with 4f in the core, so VASP calculated these cells. The undoped ones are our DFT code's.", "check_against_measurements": "This method missed its check: for six elements, differences between mean shifts were 0.32 V off, where 0.25 was allowed and predicting no change gives 0.44. That supports a large change's direction, and not its size. The other quantities are unchecked. No measured shift was compared for Eu. No measured shift was compared for Zr.", "limits": "There is no silicon channel, gate metal or fixed charge, and the layer was put at the interface by hand. The potentials have no explicit long-range electrostatics. PET-MAD's energies favour large dipoles more than r²SCAN's do, so it probably exaggerates differences between layers. The slab's free faces can set its gap. The melt's height is fixed by an assumed volume for each oxide, which the added thickness mostly repeats.", "note": "This is one small glass. Its step scatters from glass to glass by 0.6 to 1.2 V, depending on the layer, so only the mean of many is a prediction. A state's shares are of its weight inside VASP's PAW spheres, and another division would give other shares.", "zero_of_the_shifts": "The blank only adds HfO₂ to HfO₂, which should shift nothing, yet its vacuum step lies 0.26 ± 0.05 V from that of the stack with no layer, for an unknown cause. So the zero of these shifts is unsure by about that much, and those from the blank were mostly more negative than the measured ones.", "threshold_shift_of_all_cells_V": {"mean": -0.274, "standard_error": 0.07, "cells": 127, "mean_from_the_stack_with_no_layer": -0.013}, "r2SCAN": {"vacuum_step_hafnia_less_silica_eV": -0.578, "slab_gap_eV": 4.202, "highest_filled_state_shares": {"O": 0.92, "Si": 0.0, "Hf": 0.05, "Eu": 0.02, "Zr": 0.0}, "lowest_empty_state_shares": {"O": 0.14, "Si": 0.0, "Hf": 0.86, "Eu": 0.0, "Zr": 0.01}, "threshold_shift_V": -1.328, "largest_force_left_eV_per_angstrom": 0.218, "dopants": {"Eu": {"effective_coordination_number": 5.18, "oxygen_bond_angstrom": 2.283, "share_of_its_oxygens_on_Si": 0.17, "share_of_its_oxygens_on_Hf": 0.61}, "Zr": {"effective_coordination_number": 5.1, "oxygen_bond_angstrom": 2.068, "share_of_its_oxygens_on_Si": 0.39, "share_of_its_oxygens_on_Hf": 0.44}}, "Si_O_Si_bridges": 43, "oxygens_on_one_Si": 9, "O_O_bonds": 0}, "structure_from_the_learned_potentials": {"cell_angstrom": [10.5, 10.5, 29.0], "elements": "O O O O O Si O Si O O O O Si O Si O Si O Si O O O O Si O Si Si Si O Si O O O Si O Si Si O Si Si O O Si O O Si O Si O O O O O O O Si Si O O O O Si O O O O O O Si O O Si O Hf O O O O Hf Hf O O Hf O O Hf O O Hf O Hf O O O O O Hf O Hf O O O O O O O Hf O O O Hf Hf Hf O O Hf O Hf Hf O O O Hf Hf Hf O O O O O O Hf Hf Hf O O Hf O O O O O O Hf O O Eu Zr O O O O Zr O O Zr Eu O O O Eu Zr O O O Eu", "tags": "0001011101010110011000000001011011100000001011011100110001011111101111011222212112112211212122221211222212212112211212122211112221121112111112121111111111111111111111", "positions_angstrom": [[1.98, 3.914, 7.765], [7.871, 2.614, 7.883], [5.545, 5.747, 6.387], [4.651, 7.656, 9.907], [4.013, 0.08, 5.807], [2.136, 1.282, 12.039], [3.481, 4.731, 10.325], [2.105, 5.498, 10.745], [9.98, 6.447, 5.005], [10.294, 10.182, 12.005], [4.756, 4.007, 8.155], [5.507, 0.561, 11.274], [0.583, 4.335, 8.495], [6.699, 9.132, 10.177], [3.301, 8.076, 10.697], [0.914, 9.46, 8.745], [7.845, 2.907, 6.268], [10.061, 4.266, 13.685], [2.051, 10.491, 9.351], [8.814, 4.104, 5.747], [8.344, 1.584, 5.433], [6.611, 7.559, 8.064], [1.002, 4.284, 5.352], [5.262, 9.753, 6.423], [1.362, 9.98, 6.231], [8.335, 0.04, 5.955], [10.143, 5.045, 5.846], [9.125, 0.706, 11.675], [5.351, 8.254, 5.8], [7.077, 4.357, 10.925], [1.177, 2.299, 12.82], [2.798, 0.661, 8.059], [1.953, 5.415, 12.32], [6.39, 9.748, 11.664], [2.424, 10.457, 12.94], [9.176, 7.733, 5.644], [5.084, 4.227, 6.585], [10.095, 8.07, 6.94], [2.203, 3.553, 6.177], [0.196, 9.522, 7.296], [6.27, 3.27, 6.017], [4.989, 9.603, 8.01], [5.126, 1.971, 11.932], [9.394, 0.018, 7.21], [8.854, 1.183, 10.122], [4.886, 4.382, 9.704], [2.123, 1.965, 5.872], [2.553, 8.948, 13.511], [7.846, 10.273, 12.22], [8.269, 3.694, 10.134], [6.756, 10.362, 6.294], [8.835, 9.25, 5.026], [3.045, 9.569, 10.202], [3.26, 8.044, 12.328], [10.26, 2.956, 8.668], [2.582, 0.539, 6.459], [6.294, 7.138, 6.517], [2.183, 7.024, 10.222], [7.734, 7.048, 5.836], [9.456, 6.694, 13.553], [9.125, 1.986, 12.688], [10.307, 2.665, 13.609], [7.63, 4.855, 12.276], [10.35, 2.247, 15.163], [1.635, 1.092, 10.477], [10.331, 5.324, 7.448], [5.656, 3.226, 10.824], [0.835, 4.896, 9.965], [8.818, 2.516, 9.193], [5.928, 2.2, 13.269], [3.7, 4.014, 5.769], [5.728, 8.522, 9.039], [8.776, 2.327, 20.379], [1.81, 7.408, 22.467], [5.307, 0.724, 23.995], [0.059, 1.038, 22.168], [5.306, 3.532, 23.932], [7.395, 7.669, 14.822], [8.81, 2.157, 22.462], [6.228, 2.18, 15.245], [1.779, 2.268, 20.321], [1.807, 0.725, 23.99], [3.39, 3.735, 19.749], [3.506, 8.09, 18.008], [5.311, 8.785, 23.941], [5.31, 7.409, 22.471], [2.842, 2.806, 18.041], [3.53, 8.822, 14.815], [3.56, 10.073, 23.566], [1.783, 7.726, 20.371], [0.061, 10.075, 23.564], [5.322, 8.041, 20.094], [3.559, 1.039, 22.174], [8.81, 5.972, 23.992], [5.304, 5.971, 23.994], [7.063, 8.817, 21.989], [1.788, 1.074, 18.405], [0.059, 6.291, 22.172], [8.76, 6.32, 18.428], [5.531, 0.346, 15.791], [1.808, 5.971, 23.988], [3.559, 6.292, 22.172], [1.806, 3.532, 23.927], [7.058, 6.292, 22.179], [3.796, 0.119, 18.623], [3.552, 3.561, 21.977], [0.056, 4.821, 23.557], [7.735, 2.864, 18.17], [0.059, 8.812, 21.986], [5.85, 5.851, 13.77], [0.176, 3.664, 19.907], [3.555, 4.822, 23.558], [5.308, 2.157, 22.465], [4.848, 6.12, 16.18], [4.098, 5.227, 18.592], [7.06, 10.075, 23.57], [1.726, 5.554, 15.493], [1.808, 2.156, 22.459], [7.253, 8.909, 19.859], [1.812, 8.783, 23.936], [8.808, 3.533, 23.931], [0.054, 3.563, 21.974], [3.339, 8.932, 19.83], [5.277, 6.821, 17.972], [8.752, 1.063, 18.752], [8.792, 7.572, 20.318], [7.057, 3.566, 21.979], [7.059, 1.042, 22.181], [8.811, 8.784, 23.944], [7.089, 10.405, 18.509], [8.0, 1.331, 16.293], [7.057, 4.822, 23.563], [7.13, 3.786, 19.795], [4.054, 9.852, 16.744], [8.906, 10.122, 20.232], [8.814, 0.726, 23.992], [0.061, 8.888, 19.835], [9.07, 4.876, 19.796], [1.677, 4.84, 19.819], [2.102, 10.492, 16.645], [10.378, 10.352, 18.149], [3.568, 8.815, 21.985], [1.683, 10.167, 19.888], [8.81, 7.411, 22.472], [7.611, 3.774, 15.148], [1.131, 8.249, 13.984], [0.659, 8.851, 16.476], [9.082, 3.157, 16.46], [3.54, 2.119, 11.928], [5.518, 8.447, 16.541], [9.432, 9.408, 15.487], [5.83, 8.801, 12.806], [7.779, 5.565, 14.133], [4.708, 3.104, 15.811], [10.443, 2.458, 18.189], [0.805, 5.869, 13.857], [3.376, 4.527, 16.551], [5.318, 2.927, 20.215], [10.341, 7.664, 18.17], [6.758, 5.514, 18.829], [7.415, 9.599, 16.406], [5.401, 7.558, 14.539], [7.376, 7.829, 18.095], [6.17, 5.34, 9.983], [9.171, 5.188, 16.845], [9.331, 8.812, 13.479]]}, "structure_after_r2SCAN": {"cell_angstrom": [10.5, 10.5, 29.0], "elements": "O O O O O Si O Si O O O O Si O Si O Si O Si O O O O Si O Si Si Si O Si O O O Si O Si Si O Si Si O O Si O O Si O Si O O O O O O O Si Si O O O O Si O O O O O O Si O O Si O Hf O O O O Hf Hf O O Hf O O Hf O O Hf O Hf O O O O O Hf O Hf O O O O O O O Hf O O O Hf Hf Hf O O Hf O Hf Hf O O O Hf Hf Hf O O O O O O Hf Hf Hf O O Hf O O O O O O Hf O O Eu Zr O O O O Zr O O Zr Eu O O O Eu Zr O O O Eu", "tags": "0001011101010110011000000001011011100000001011011100110001011111101111011222212112112211212122221211222212212112211212122211112221121112111112121111111111111111111111", "positions_angstrom": [[1.98, 3.914, 7.765], [7.871, 2.614, 7.883], [5.545, 5.747, 6.387], [4.647, 7.715, 9.906], [4.013, 0.08, 5.807], [2.103, 1.464, 11.933], [3.479, 4.883, 10.265], [2.093, 5.594, 10.727], [9.98, 6.447, 5.005], [10.258, 10.446, 11.934], [4.756, 4.007, 8.155], [5.505, 0.782, 11.033], [0.583, 4.335, 8.495], [6.703, 9.222, 10.153], [3.305, 8.156, 10.689], [0.914, 9.46, 8.745], [7.845, 2.907, 6.268], [10.13, 4.466, 13.709], [2.024, 10.533, 9.344], [8.814, 4.104, 5.747], [8.344, 1.584, 5.433], [6.611, 7.559, 8.064], [1.002, 4.284, 5.352], [5.262, 9.753, 6.423], [1.362, 9.98, 6.231], [8.335, 0.04, 5.955], [10.143, 5.045, 5.846], [9.064, 0.942, 11.658], [5.351, 8.254, 5.8], [7.081, 4.557, 10.863], [1.169, 2.487, 12.737], [2.798, 0.661, 8.059], [1.937, 5.526, 12.303], [6.346, 9.994, 11.557], [2.416, 10.636, 12.804], [9.176, 7.733, 5.644], [5.084, 4.227, 6.585], [10.095, 8.07, 6.94], [2.203, 3.553, 6.177], [0.196, 9.522, 7.296], [6.27, 3.27, 6.017], [4.989, 9.603, 8.01], [5.102, 2.139, 11.784], [9.394, 0.018, 7.21], [8.735, 1.338, 10.114], [4.883, 4.517, 9.662], [2.123, 1.965, 5.872], [2.497, 9.142, 13.382], [7.767, 10.535, 12.178], [8.271, 3.906, 10.04], [6.756, 10.362, 6.294], [8.835, 9.25, 5.026], [3.037, 9.65, 10.21], [3.277, 8.156, 12.321], [10.26, 2.956, 8.668], [2.582, 0.539, 6.459], [6.294, 7.138, 6.517], [2.152, 7.133, 10.225], [7.734, 7.048, 5.836], [9.364, 6.873, 13.339], [9.11, 2.256, 12.614], [10.317, 2.863, 13.555], [7.587, 5.032, 12.235], [10.311, 2.424, 15.1], [1.605, 1.204, 10.386], [10.331, 5.324, 7.448], [5.661, 3.409, 10.76], [0.842, 4.95, 9.943], [8.786, 2.645, 9.191], [5.9, 2.316, 13.125], [3.7, 4.014, 5.769], [5.747, 8.548, 9.038], [8.7, 2.785, 20.148], [1.733, 7.879, 22.224], [5.231, 1.196, 23.752], [-0.017, 1.51, 21.926], [5.23, 4.003, 23.69], [7.316, 7.985, 14.668], [8.734, 2.629, 22.219], [6.114, 2.51, 15.086], [1.697, 2.697, 20.091], [1.731, 1.197, 23.747], [3.31, 4.11, 19.519], [3.372, 8.486, 17.794], [5.234, 9.256, 23.698], [5.234, 7.88, 22.228], [2.779, 3.169, 17.816], [3.363, 9.076, 14.758], [3.484, 10.545, 23.323], [1.696, 8.177, 20.15], [-0.015, 10.547, 23.322], [5.241, 8.452, 19.845], [3.482, 1.511, 21.932], [8.733, 6.444, 23.749], [5.228, 6.443, 23.752], [6.987, 9.288, 21.747], [1.655, 1.461, 18.161], [-0.017, 6.763, 21.93], [8.678, 6.732, 18.157], [5.431, 0.705, 15.619], [1.731, 6.443, 23.745], [3.482, 6.764, 21.929], [1.729, 4.004, 23.684], [6.982, 6.764, 21.936], [3.762, 0.507, 18.445], [3.476, 4.033, 21.734], [-0.02, 5.292, 23.314], [7.662, 3.274, 17.932], [-0.018, 9.284, 21.744], [5.76, 6.21, 13.595], [0.112, 4.09, 19.679], [3.479, 5.293, 23.316], [5.232, 2.629, 22.223], [4.822, 6.484, 16.02], [4.039, 5.624, 18.4], [6.984, 10.546, 23.328], [1.553, 6.273, 15.478], [1.732, 2.628, 22.216], [7.182, 9.332, 19.653], [1.736, 9.254, 23.693], [8.731, 4.005, 23.688], [-0.022, 4.034, 21.731], [3.253, 9.359, 19.62], [5.201, 7.216, 17.817], [8.69, 1.462, 18.577], [8.707, 8.013, 20.093], [6.981, 4.037, 21.737], [6.983, 1.514, 21.938], [8.734, 9.256, 23.701], [7.022, 10.831, 18.329], [7.93, 1.704, 16.082], [6.981, 5.294, 23.321], [7.065, 4.202, 19.559], [3.983, 10.24, 16.603], [8.813, 10.555, 20.052], [8.738, 1.197, 23.749], [-0.026, 9.326, 19.614], [9.02, 5.291, 19.478], [1.62, 5.231, 19.518], [2.03, 10.817, 16.496], [10.278, 10.761, 18.001], [3.491, 9.287, 21.742], [1.612, 10.587, 19.654], [8.734, 7.883, 22.229], [7.486, 4.061, 14.956], [1.056, 8.448, 13.728], [0.872, 8.858, 16.269], [8.986, 3.515, 16.248], [3.514, 2.288, 11.787], [5.434, 8.821, 16.392], [9.51, 9.51, 15.437], [5.677, 9.155, 12.714], [7.657, 5.896, 14.068], [4.576, 3.494, 15.495], [10.368, 2.872, 17.973], [0.714, 6.163, 13.735], [3.243, 4.936, 16.345], [5.258, 3.355, 19.979], [10.287, 8.002, 18.023], [6.685, 5.929, 18.618], [7.411, 9.954, 16.232], [5.299, 7.904, 14.413], [7.31, 8.241, 17.902], [6.157, 5.502, 9.896], [8.94, 5.653, 16.483], [9.256, 9.029, 13.388]]}, "run_times": ["melt and quench of 2 cells with the learned potential PET-MAD, 64 runs (166 atoms): 3,130 to 5,239 s each on 4 vCPUs (AMD EPYC, Intel Xeon).", "r²SCAN relaxation in VASP, 128 runs (166 atoms): 823 to 12,157 s each on 16 vCPUs (AMD EPYC, Intel Xeon).", "HSE06 single point in VASP, 4 runs (166 atoms): 1,653 to 2,322 s each on 16 vCPUs (AMD EPYC, Intel Xeon)."]}